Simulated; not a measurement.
{"formula": "Eu3PbN", "space_group": "Pm-3m", "property": "optical response and colour of a metal", "method": {"name": "r²SCAN+rVV10", "program": "dft", "known_error": "In our tests on 21 metals, its reflectance near 633 nm missed the measured one by 4 percentage points in the median, but by 19 to 28 in copper, TiN and AuAl₂, and in an earlier test by 38 in VN."}, "notes": ["The spectrum is that of independent particles, without local fields or spin–orbit coupling. The free electrons' damping isn't calculated, but taken as 0.1 eV. The transitions between bands are smeared by 0.1 eV, and their lifetimes, which would smooth peaks and dips, are left out.", "A reflectance is a flat surface's at normal incidence, and the colour is that of its mirror reflection in daylight. They and ε are means over polarisations. The film is free-standing and has that mean ε, and the sunlight is AM1.5G. The sphere is far smaller than the wavelength, and a value for a range is a mean over photon energy.", "These are the figures of the magnetic order that is given, and can change much with that order. The plasma energy and colour can be far off if the moments are false. r²SCAN+rVV10 misplaces the f levels of Eu, so the transitions from or to them are unreliable.", "The lowest plasmon is taken as the first energy at which ε₁ rises through zero with an ε₂ under 2, or under 5 if that zero is sharp. The strongest peak of energy loss can lie far higher. Over 8 eV ε₁ often grazes zero, so the plasmon can be many eV wide, and another zero could have counted. Its energy hasn't been tested against measurement.", "The remaining notes are on the crystal's structure and ground state.", "r²SCAN puts Eu's filled 4f levels too high, which narrows the gap of a compound of divalent Eu or closes it, and its volume can be 5% too small. It also binds trivalent Eu too weakly, by about 0.6 eV for each Eu atom beyond its usual error, in our test against measurement."], "caution": "The crystal's structure or ground state is in some doubt; see the notes after the results.", "structure": {"cell": {"a": 5.015}, "sites": [["Eu", "3c", 0, 0.5, 0.5], ["Pb", "1a", 0, 0, 0], ["N", "1b", 0.5, 0.5, 0.5]], "relaxed_in": "r²SCAN+rVV10", "starting_structure": "a calculated one, made by putting other elements into a structure from the Materials Project or the Crystallography Open Database and relaxing it with the learned potential PET-OMat"}, "values": {"unscreened_plasma_energy_of_free_electrons_eV": 1.95, "lowest_plasmon_eV": 11.35, "interband_onset_eV": null, "reflectance_percent": {"450 nm": 41, "550 nm": 39, "633 nm": 40, "650 nm": 40}, "permittivity_at_633_nm": {"ε1": 9.1, "ε2": 13}, "interband_ε2": {"0.5 eV": 17, "0.75 eV": 8.2, "1 eV": 7.2, "1.25 eV": 8.6, "1.5 eV": 9.7, "2 eV": 13, "3 eV": 11, "5 eV": 6.4}, "colour_CIELAB": {"L*": 69, "a*": 2, "b*": -2, "C*": 2}, "sunlight_absorbed_by_an_opaque_piece_percent": 61, "daylight_through_a_10_nm_film_percent": 35, "absorption_of_a_small_sphere_in_water_um2_per_um3": {"400 to 700 nm": 13, "700 to 1350 nm": 4.8}, "mean_interband_ε2_from_800_to_2500_nm": 9.1}, "ground_state": {"method": "r²SCAN+rVV10", "program": "dft", "energy_above_hull_meV_per_atom": 0, "magnetic_order": "ferromagnetic"}, "notes_on_the_results": {"notes": ["The mean ε₁ first rises through zero at 0.66 eV, but with an ε₂ of 11 that is too damped to count as a plasmon. The lowest zero that is sharp, or has little loss, is the plasmon at 11.35 eV.", "Up to 8 eV, the mean ε₂ of the transitions between bands has a local peak of 13 at 2.6 eV. It is already over 1 at 0.3 eV, the lowest energy that is looked at, so no onset is given. A clear window, in which it stays under 1 just above the plasmon, is looked for only where the plasmon lies under 5 eV.", "The absorption of a small sphere of it in water has no strong, clear peak between 0.5 and 5 eV, but rises to 81 μm² per μm³ by 5 eV. The sphere's plasmon needs ε₁ near −3.5 and a small ε₂.", "The remaining notes are on the crystal's structure and ground state.", "Spin–orbit coupling takes the ground state's density of states at the Fermi level from 1.89 to 2.52 per eV per atom. So large a change may come from a sharp peak, and is then unreliable.", "r²SCAN+rVV10 can choose the wrong magnetic order in a metal."]}, "run_times": {"this_property": ["r²SCAN+rVV10 single point with independent-particle optics (5 atoms, 1,024 k-points, 118 bands, k·p interpolation between the k-points, spin-polarised): 2.8 min on 4 vCPUs (Intel Xeon)."]}}